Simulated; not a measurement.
{"formula": "Ti2Fe3", "space_group": "I4/mmm", "property": "optical response and colour of a metal", "method": {"name": "r²SCAN", "program": "dft", "known_error": "In our tests on 21 metals, its reflectance near 633 nm missed the measured one by 4 percentage points in the median, but by 19 to 28 in copper, TiN and AuAl₂, and in an earlier test by 38 in VN."}, "notes": ["The spectrum is that of independent particles, without local fields or spin–orbit coupling. The free electrons' damping isn't calculated, but taken as 0.1 eV. The transitions between bands are smeared by 0.1 eV, and their lifetimes, which would smooth peaks and dips, are left out.", "A reflectance is a flat surface's at normal incidence, and the colour is that of its mirror reflection in daylight. They and ε are means over polarisations. The film is free-standing and has that mean ε, and the sunlight is AM1.5G. The sphere is far smaller than the wavelength, and a value for a range is a mean over photon energy. The dip is the lowest clear local minimum from 390 to 750 nm, and its place is only rough.", "These are the figures of the magnetic order that is given, and can change much with that order. The plasma energy and colour can be far off if the moments are false.", "The lowest plasmon is taken as the first energy at which ε₁ rises through zero with an ε₂ under 2, or under 5 if that zero is sharp. The strongest peak of energy loss can lie far higher. Over 8 eV ε₁ often grazes zero, so the plasmon can be many eV wide, and another zero could have counted. Its energy hasn't been tested against measurement.", "The remaining notes are on the crystal's structure and ground state.", "r²SCAN puts the magnetic metals Cr, Fe and Co too low in energy beside many of their compounds, so one that has been made can seem unstable, most of all where that element is among its competing phases.", "r²SCAN can give a metal moments that are too large, or that the real one lacks, and can choose the wrong order."], "values": {"unscreened_plasma_energy_of_free_electrons_eV": 4.07, "least_unscreened_plasma_energy_over_polarisations_eV": 3.96, "polarisation_of_plasmon_and_onset": "none, as they are those of the mean ε", "lowest_plasmon_eV": 9.67, "interband_onset_eV": null, "reflectance_percent": {"450 nm": 50, "550 nm": 50, "633 nm": 52, "650 nm": 52}, "permittivity_at_633_nm": {"ε1": 3.9, "ε2": 21}, "dip_in_reflectance": {"wavelength_nm": 480, "reflectance_percent": 50}, "interband_ε2": {"0.5 eV": 54, "0.75 eV": 43, "1 eV": 33, "1.25 eV": 31, "1.5 eV": 27, "2 eV": 20, "3 eV": 20, "5 eV": 8.9}, "colour_CIELAB": {"L*": 76, "a*": 0, "b*": 0, "C*": 1}, "sunlight_absorbed_by_an_opaque_piece_percent": 43, "daylight_through_a_10_nm_film_percent": 22, "width_of_hyperbolic_range_eV": 0.0, "absorption_of_a_small_sphere_in_water_um2_per_um3": {"400 to 700 nm": 11, "700 to 1350 nm": 4.9}, "mean_interband_ε2_from_800_to_2500_nm": 36}, "structure": {"cell": {"a": 2.97, "c": 14.795}, "sites": [["Ti", "4e", 0, 0, 0.4004], ["Fe", "2a", 0, 0, 0], ["Fe", "4e", 0, 0, 0.2054]], "relaxed_in": "r²SCAN", "starting_structure": "a calculated one from the Open Quantum Materials Database"}, "ground_state": {"method": "r²SCAN", "program": "dft", "energy_above_hull_meV_per_atom": 60, "magnetic_order": "ferrimagnetic"}, "notes_on_the_results": {"notes": ["The free electrons' plasma energy is 4.07 eV (4.1 across c and 4.0 along c). The mean ε₁ first rises through zero at 0.99 eV, but with an ε₂ of 35 that is too damped to count as a plasmon. The lowest zero that is sharp, or has little loss, is the plasmon at 9.67 eV.", "Up to 8 eV, the mean ε₂ of the transitions between bands has local peaks of 25 at 3.7 eV and 4.2 at 7.6 eV. It is already over 1 at 0.3 eV, the lowest energy that is looked at, so no onset is given. A clear window, in which it stays under 1 just above the plasmon, is looked for only where the plasmon lies under 5 eV.", "The absorption of a small sphere of it in water has no strong, clear peak between 0.5 and 5 eV, but rises to 46 μm² per μm³ by 5 eV. The sphere's plasmon needs ε₁ near −3.5 and a small ε₂.", "From 0.93 eV to 1.14 eV, ε₁ is negative for one polarisation and positive for another, and that is the widest of several such stretches. But to count as hyperbolic it has to be larger in size than ε₂ in both, and no such range is 0.05 eV wide. Within that stretch it comes nearest at 1.04 eV, where ε is 3.9 + 35i across c and −3.7 + 32i along c."]}, "run_times": {"this_property": ["r²SCAN single point with independent-particle optics (5 atoms, 1,600 k-points, 86 bands, k·p interpolation between the k-points, spin-polarised): 93 s on 4 vCPUs (AMD EPYC)."]}}